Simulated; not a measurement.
{"material": "monolayer MoTe₂ on VTe₂", "family": "contacts to monolayer semiconductors", "design": {"channel": "MoTe2", "contact": "VTe2", "face": null}, "system": "monolayer MoTe₂ on VTe₂", "channel": "MoTe₂", "contact": "VTe₂", "contact_structure": "1T", "contact_face": "(0001)", "method": "One unstrained sheet on a slab of the contact, relaxed in r²SCAN+rVV10 by our DFT code, with 0.1 eV of Gaussian smearing, from a structure that the learned potential PET-MAD had chosen and relaxed. The free sheet's HSE06 band edges, with spin–orbit shifts from r²SCAN in VASP, are placed by the electrostatic potential at the sheet's innermost atoms. The values are the cells' weighted mean.", "check_against_measurements": {"summary": "Against published spectra of 18 monolayers on clean conductors (such as those of Bruix et al.), hole barriers were 0.20 eV off (root mean square, and 0.64 at worst), and the change from one channel to another 0.13 eV off, while three monolayer transistors' electron barriers (Xing et al. and Liu et al.) were 0.16 to 0.63 eV under the calculated ones. The change from one contact to another is much less sure: in those spectra it was 0.23 eV off, no better than predicting no change (0.20), and in devices, mostly of thicker flakes that were calculated as one sheet, it was 0.34 eV off against 0.42, a gain that rests on one laboratory's series, with only 5 of 14 large calculated changes measured at half their size or more. One more measured contact gave no result, as its relaxation didn't settle. A later comparison, with one spectrum each of MoSSe, WSSe, PtTe₂, phosphorene, arsenene and PbI₂ (such as that of Sakano et al.), was worse: their hole barriers were 0.38 eV off (0.73 for phosphorene), and a change of channel 0.41 eV, against 0.73 for predicting none. Beyond those, only the dichalcogenides of Mo and W, PtSe₂, InSe and GaSe were compared. The other properties, the metallic compounds and most of the other contacts weren't.", "properties": {"electron barrier": {"bar": "missed, with an error of 0.23 eV in a change of contact in spectra, against 0.20 for predicting no change, though it met the bar in devices and, over all the spectra, for a change of channel", "least_change_taken_as_resolved": "0.45 eV"}, "hole barrier": {"bar": "missed, with an error of 0.23 eV in a change of contact in spectra, against 0.20 for predicting no change, though it met the bar in devices and, over all the spectra, for a change of channel", "least_change_taken_as_resolved": "0.45 eV"}}, "failed": {"a barrier's change between two contacts, against spectra": "an error in a change of 0.23 eV, against a bar of 0.40 and 0.20 for predicting no change, though it beat that against devices"}}, "limits": "This is an ideal, clean and static contact to an undoped sheet, unlike a metal that is evaporated straight onto one. The free sheet's edges are moved rigidly, which leaves out the contact's screening of the gap and the mixing of their states. Barriers read from transistors can be far lower. Only pure Fe, Co and Ni have spin, and no charge density wave is looked for. The sheet can shift one thin slab's work function by up to about 0.3 eV.", "definitions": "The electron barrier is the sheet's conduction edge less the Fermi level, and the hole barrier the Fermi level less its valence edge. The spacing is between the two facing planes of atoms. The work of separation parts the two without letting either relax.", "free_sheet": {"structure": "2H", "lattice_A": [3.539, 3.539], "ionisation_energy_eV": 5.079, "electron_affinity_eV": 3.703}, "values": {"electron_barrier_eV": 0.981, "hole_barrier_eV": 0.395, "work_function_of_slab_underside_eV": 4.825, "vacuum_level_change_on_adding_sheet_eV": -0.137, "rigid_work_of_separation_J_per_m2": 0.33, "spacing_between_outer_planes_A": 3.598}, "cells": [{"contact_thickness": "2 layers", "contact_strains": [-0.0139, -0.0139], "area_A2": 10.85, "weight": 0.655, "values": {"electron_barrier_eV": 0.948, "hole_barrier_eV": 0.428, "work_function_of_slab_underside_eV": 4.773, "vacuum_level_change_on_adding_sheet_eV": -0.119, "rigid_work_of_separation_J_per_m2": 0.354, "spacing_between_outer_planes_A": 3.502}, "largest_force_eV_per_A": 0.02, "structure_from_learned_potential": {"cell_A": [[3.539, 0.0, 0.0], [-1.769, 3.065, 0.0], [0.0, 0.0, 31.708]], "symbols": ["Mo", "Te", "Te", "Te", "V", "Te", "Te", "V", "Te"], "positions_A": [[1.759, 3.127, 22.916], [1.76, 5.168, 24.708], [1.761, 5.168, 21.115], [0.012, -0.017, 17.501], [1.783, 1.0, 15.782], [0.012, 2.025, 14.063], [0.0, 0.0, 10.448], [1.769, 1.022, 8.726], [0.0, 2.043, 7.0]]}, "structure_after_dft": {"cell_A": [[3.539, 0.0, 0.0], [-1.769, 3.065, 0.0], [0.0, 0.0, 31.708]], "symbols": ["Mo", "Te", "Te", "Te", "V", "Te", "Te", "V", "Te"], "positions_A": [[1.772, 3.094, 22.772], [1.771, 5.137, 24.565], [1.771, 5.137, 20.977], [0.0, 0.018, 17.474], [1.769, 1.04, 15.741], [0.0, 2.06, 14.03], [0.0, 0.0, 10.626], [1.769, 1.022, 8.917], [0.0, 2.043, 7.179]]}}, {"contact_thickness": "2 layers", "contact_strains": [0.0264, 0.0264], "area_A2": 140.99, "weight": 0.345, "values": {"electron_barrier_eV": 1.046, "hole_barrier_eV": 0.33, "work_function_of_slab_underside_eV": 4.924, "vacuum_level_change_on_adding_sheet_eV": -0.17, "rigid_work_of_separation_J_per_m2": 0.285, "spacing_between_outer_planes_A": 3.779}, "largest_force_eV_per_A": 0.023, "structure_from_learned_potential": {"cell_A": [[-3.539, 12.259, 0.0], [-8.847, -9.194, 0.0], [0.0, 0.0, 31.353]], "symbols": ["Mo", "Te", "Te", "Mo", "Te", "Te", "Mo", "Te", "Te", "Mo", "Te", "Te", "Mo", "Te", "Te", "Mo", "Te", "Te", "Mo", "Te", "Te", "Mo", "Te", "Te", "Mo", "Te", "Te", "Mo", "Te", "Te", "Mo", "Te", "Te", "Mo", "Te", "Te", "Mo", "Te", "Te", "Te", "Te", "Te", "Te", "Te", "Te", "Te", "Te", "Te", "Te", "Te", "Te", "V", "V", "V", "V", "V", "V", "V", "V", "V", "V", "V", "V", "Te", "Te", "Te", "Te", "Te", "Te", "Te", "Te", "Te", "Te", "Te", "Te", "Te", "Te", "Te", "Te", "Te", "Te", "Te", "Te", "Te", "Te", "Te", "Te", "V", "V", "V", "V", "V", "V", "V", "V", "V", "V", "V", "V", "Te", "Te", "Te", "Te", "Te", "Te", "Te", "Te", "Te", "Te", "Te", "Te"], "positions_A": [[-11.726, -0.804, 22.538], [-11.723, 1.236, 24.331], [-11.726, 1.236, 20.733], [-13.492, 2.26, 22.54], [-13.498, 4.3, 24.336], [-13.495, 4.308, 20.74], [-15.264, 5.328, 22.541], [-15.266, 7.366, 24.337], [-15.266, 7.372, 20.737], [-9.958, 2.26, 22.536], [-9.962, 4.296, 24.339], [-9.966, 4.31, 20.746], [-11.73, 5.328, 22.548], [-11.733, 7.367, 24.348], [-11.725, 7.38, 20.76], [-13.499, 8.396, 22.547], [-13.496, 10.436, 24.338], [-13.486, 10.437, 20.743], [-8.192, 5.319, 22.553], [-8.184, 7.361, 24.353], [-8.191, 7.365, 20.772], [-9.957, 8.392, 22.565], [-9.953, 10.438, 24.349], [-9.943, 10.433, 20.764], [-11.724, 11.459, 22.546], [-11.726, 13.5, 24.334], [-11.72, 13.499, 20.739], [-4.651, 5.321, 22.544], [-4.641, 7.362, 24.339], [-4.651, 7.359, 20.745], [-6.415, 8.385, 22.555], [-6.409, 10.431, 24.343], [-6.412, 10.421, 20.752], [-8.179, 11.456, 22.552], [-8.183, 13.5, 24.338], [-8.178, 13.493, 20.738], [-9.954, 14.517, 22.541], [-9.955, 16.555, 24.339], [-9.963, 16.557, 20.743], [0.01, -0.002, 17.018], [-1.765, 6.124, 17.017], [-2.648, 2.548, 17.029], [-3.546, -1.02, 17.01], [-4.418, -4.59, 16.989], [-4.423, 8.694, 17.012], [-5.299, 5.116, 17.02], [-6.197, 1.53, 17.024], [-7.085, -2.052, 16.997], [-7.949, -5.629, 17.001], [-8.834, 4.087, 17.01], [-9.732, 0.506, 17.017], [-2.059, 0.51, 15.357], [-3.829, 6.638, 15.353], [-4.713, 3.062, 15.366], [-5.603, -0.51, 15.347], [-6.486, -4.091, 15.33], [-2.942, -3.062, 15.337], [-7.362, 5.613, 15.343], [-8.252, 2.037, 15.352], [-9.145, -1.536, 15.344], [-10.026, -5.115, 15.354], [-7.365, -7.67, 15.344], [-11.791, 1.02, 15.348], [-5.008, 10.735, 13.682], [-3.242, 4.595, 13.691], [-4.125, 1.029, 13.691], [-5.011, -2.546, 13.673], [-9.429, 6.125, 13.674], [-5.888, 7.152, 13.679], [-6.772, 3.574, 13.688], [-7.666, 0.004, 13.682], [-8.556, -3.578, 13.677], [-0.59, 2.042, 13.686], [-10.315, 2.553, 13.682], [-2.358, 8.173, 13.682], [0.0, 0.0, 10.339], [-1.769, 6.129, 10.339], [-2.654, 2.554, 10.339], [-3.539, -1.022, 10.339], [-4.424, -4.597, 10.339], [-4.424, 8.683, 10.339], [-5.308, 5.108, 10.339], [-6.193, 1.532, 10.339], [-7.078, -2.043, 10.339], [-7.962, -5.619, 10.339], [-8.847, 4.086, 10.339], [-9.732, 0.511, 10.339], [-2.064, 0.511, 8.677], [-3.834, 6.64, 8.677], [-4.718, 3.065, 8.677], [-5.603, -0.511, 8.677], [-6.488, -4.086, 8.677], [-2.949, -3.065, 8.677], [-7.372, 5.619, 8.677], [-8.257, 2.043, 8.677], [-9.142, -1.532, 8.677], [-10.027, -5.108, 8.677], [-7.372, -7.662, 8.677], [-11.796, 1.022, 8.677], [-5.013, 10.726, 7.0], [-3.244, 4.597, 7.0], [-4.129, 1.022, 7.0], [-5.013, -2.554, 7.0], [-9.437, 6.129, 7.0], [-5.898, 7.151, 7.0], [-6.783, 3.576, 7.0], [-7.667, 0.0, 7.0], [-8.552, -3.576, 7.0], [-0.59, 2.043, 7.0], [-10.322, 2.554, 7.0], [-2.359, 8.172, 7.0]]}, "structure_after_dft": {"cell_A": [[-3.539, 12.259, 0.0], [-8.847, -9.194, 0.0], [0.0, 0.0, 31.353]], "symbols": ["Mo", "Te", "Te", "Mo", "Te", "Te", "Mo", "Te", "Te", "Mo", "Te", "Te", "Mo", "Te", "Te", "Mo", "Te", "Te", "Mo", "Te", "Te", "Mo", "Te", "Te", "Mo", "Te", "Te", "Mo", "Te", "Te", "Mo", "Te", "Te", "Mo", "Te", "Te", "Mo", "Te", "Te", "Te", "Te", "Te", "Te", "Te", "Te", "Te", "Te", "Te", "Te", "Te", "Te", "V", "V", "V", "V", "V", "V", "V", "V", "V", "V", "V", "V", "Te", "Te", "Te", "Te", "Te", "Te", "Te", "Te", "Te", "Te", "Te", "Te", "Te", "Te", "Te", "Te", "Te", "Te", "Te", "Te", "Te", "Te", "Te", "Te", "V", "V", "V", "V", "V", "V", "V", "V", "V", "V", "V", "V", "Te", "Te", "Te", "Te", "Te", "Te", "Te", "Te", "Te", "Te", "Te", "Te"], "positions_A": [[-11.728, -0.806, 22.543], [-11.724, 1.235, 24.339], [-11.727, 1.235, 20.741], [-13.488, 2.261, 22.546], [-13.5, 4.303, 24.346], [-13.497, 4.312, 20.751], [-15.262, 5.33, 22.549], [-15.269, 7.37, 24.347], [-15.269, 7.375, 20.75], [-9.96, 2.256, 22.543], [-9.971, 4.295, 24.349], [-9.975, 4.31, 20.761], [-11.736, 5.333, 22.557], [-11.738, 7.376, 24.356], [-11.73, 7.39, 20.776], [-13.505, 8.402, 22.555], [-13.496, 10.444, 24.345], [-13.487, 10.443, 20.753], [-8.197, 5.31, 22.563], [-8.187, 7.358, 24.361], [-8.198, 7.358, 20.788], [-9.957, 8.394, 22.575], [-9.949, 10.444, 24.357], [-9.935, 10.434, 20.778], [-11.72, 11.46, 22.553], [-11.727, 13.501, 24.343], [-11.719, 13.497, 20.748], [-4.656, 5.314, 22.551], [-4.642, 7.358, 24.347], [-4.657, 7.351, 20.756], [-6.414, 8.377, 22.564], [-6.402, 10.428, 24.351], [-6.406, 10.415, 20.766], [-8.168, 11.455, 22.561], [-8.179, 13.5, 24.348], [-8.173, 13.491, 20.753], [-9.952, 14.51, 22.549], [-9.96, 16.549, 24.349], [-9.971, 16.55, 20.757], [0.016, -0.005, 16.988], [-1.775, 6.12, 16.988], [-2.65, 2.546, 17.007], [-3.55, -1.002, 16.977], [-4.41, -4.583, 16.947], [-4.417, 8.709, 16.981], [-5.29, 5.122, 16.996], [-6.204, 1.533, 16.998], [-7.102, -2.051, 16.958], [-7.949, -5.645, 16.964], [-8.821, 4.076, 16.976], [-9.74, 0.505, 16.986], [-2.051, 0.525, 15.313], [-3.836, 6.657, 15.31], [-4.713, 3.064, 15.324], [-5.621, -0.501, 15.308], [-6.493, -4.095, 15.298], [-2.936, -3.028, 15.3], [-7.344, 5.612, 15.306], [-8.253, 2.022, 15.305], [-9.175, -1.54, 15.3], [-10.034, -5.122, 15.315], [-7.344, -7.688, 15.3], [-11.788, 1.032, 15.298], [-5.006, 10.744, 13.641], [-3.246, 4.596, 13.661], [-4.127, 1.028, 13.661], [-5.016, -2.545, 13.649], [-9.422, 6.12, 13.647], [-5.89, 7.161, 13.649], [-6.77, 3.567, 13.655], [-7.676, -0.007, 13.644], [-8.563, -3.585, 13.649], [-0.581, 2.04, 13.652], [-10.309, 2.546, 13.636], [-2.368, 8.174, 13.638], [0.0, 0.0, 10.358], [-1.769, 6.129, 10.358], [-2.654, 2.554, 10.358], [-3.539, -1.022, 10.358], [-4.424, -4.597, 10.358], [-4.424, 8.683, 10.358], [-5.308, 5.108, 10.358], [-6.193, 1.532, 10.358], [-7.078, -2.043, 10.358], [-7.962, -5.619, 10.358], [-8.847, 4.086, 10.358], [-9.732, 0.511, 10.358], [-2.064, 0.511, 8.706], [-3.834, 6.64, 8.706], [-4.718, 3.065, 8.706], [-5.603, -0.511, 8.706], [-6.488, -4.086, 8.706], [-2.949, -3.065, 8.706], [-7.372, 5.619, 8.706], [-8.257, 2.043, 8.706], [-9.142, -1.532, 8.706], [-10.027, -5.108, 8.706], [-7.372, -7.662, 8.706], [-11.796, 1.022, 8.706], [-5.013, 10.726, 7.024], [-3.244, 4.597, 7.024], [-4.129, 1.022, 7.024], [-5.013, -2.554, 7.024], [-9.437, 6.129, 7.024], [-5.898, 7.151, 7.024], [-6.783, 3.576, 7.024], [-7.667, 0.0, 7.024], [-8.552, -3.576, 7.024], [-0.59, 2.043, 7.024], [-10.322, 2.554, 7.024], [-2.359, 8.172, 7.024]]}}], "run_times": ["starting structure from the learned potential PET-MAD, 2 runs (9 to 111 atoms): 17 to 32 s each on 16 vCPUs (AMD EPYC).", "r²SCAN+rVV10 relaxation in our DFT code (9 atoms): 32 s on 16 vCPUs (AMD EPYC).", "r²SCAN+rVV10 single point in our DFT code (9 atoms): 41 s on 16 vCPUs (Intel Xeon).", "r²SCAN+rVV10 single points on the whole and its two parts in our DFT code (9 atoms): 18 s on 16 vCPUs (AMD EPYC).", "r²SCAN+rVV10 relaxation in our DFT code (111 atoms): 551 s on 60 vCPUs (AMD EPYC).", "r²SCAN+rVV10 single point in our DFT code (111 atoms): 191 s on 60 vCPUs (AMD EPYC).", "r²SCAN+rVV10 single points on the whole and its two parts in our DFT code (111 atoms): 133 s on 60 vCPUs (AMD EPYC)."]}